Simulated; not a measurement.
{"formula": "CaMg2P2", "space_group": "P-3m1", "property": "relaxed structure and formation energy", "method": {"name": "r²SCAN", "program": "dft", "known_error": "On compounds other than oxides and halides in our tests, it missed measured formation enthalpies by 0.06 eV per atom and volumes by 1.6% on average. Its competing phases and elements may have used any of our builds. Put on one zero, their energies agreed within 0.13 meV per atom in nine of ten, but about one magnetic run in fifty ended in another state."}, "notes": ["A learned potential took the relaxation's first steps, and DFT finished it. No distortion of lower symmetry was looked for, except any that an order of spins or orbitals brings, so the crystal may be unstable against one.", "The hull is built from a list of measured and predicted phases of these elements, in the same method. Most of those were relaxed by a learned potential and then loosely by DFT, which in a few left the potential's cell as it was.", "The formation energy is relative to fcc Ca, hcp Mg and black P (measured enthalpies usually start from red P or else from white P, which lies higher).", "Our list of phases has no other structure of this formula, so none was compared.", "The gap in r²SCAN is typically 20 to 30% too narrow, by our tests."], "structure": {"cell": {"a": 4.231, "c": 6.948}, "sites": [["Ca", "1a", 0, 0, 0], ["Mg", "2d", "1/3", "2/3", 0.3651], ["P", "2d", "1/3", "2/3", 0.7463]], "relaxed_in": "r²SCAN", "before_relaxation": {"source": "a calculated one, made by putting other elements into a structure from the Materials Project or the Crystallography Open Database and relaxing it with the learned potential PET-OMat", "space_group": "P-3m1", "cell": {"a": 4.253, "c": 6.952}, "sites": [["Ca", "1a", 0, 0, 0], ["Mg", "2d", "1/3", "2/3", 0.3646], ["P", "2d", "1/3", "2/3", 0.7473]]}}, "values": {"formation_energy_eV_per_atom": -1.145, "energy_above_hull_meV_per_atom": 0, "cohesive_energy_eV_per_atom": 3.6, "band_gap_eV": 1.76, "gap_is_direct": false, "least_direct_gap_eV": 2.81, "density_g_per_cm3": 2.32, "volume_Å3_per_atom": 21.54, "magnetic_order": "none", "dimensions_of_bonding": 3, "is_polar": false, "nearest_neighbours_Å": {"Mg–P": 2.56, "Ca–P": 3.01}, "neighbours": {"Ca": "6 P at 3.01 Å [CaP₆ octahedron]", "Mg": "4 P (3 at 2.56 and 1 at 2.65 Å) [MgP₄ tetrahedron]", "P": "4 Mg (3 at 2.56 and 1 at 2.65 Å) and 3 Ca at 3.01 Å"}, "shortest_distances_of_other_pairs_Å": {"Mg–Mg": 3.08, "Ca–Mg": 3.52}, "lowest_mixture_of_other_formulas": [{"formula": "Mg3P2", "space_group": "Ia-3", "share_of_atoms": 0.5, "formation_energy_eV_per_atom": -0.824, "structure_is_from": "the Materials Project"}, {"formula": "Ca2MgP2", "space_group": "Cmc2_1", "share_of_atoms": 0.5, "formation_energy_eV_per_atom": -1.249, "structure_is_from": "OQMD"}], "energy_above_that_mixture_meV_per_atom": -109}, "notes_on_the_results": {"notes": ["Through its 6 P, Ca shares edges with 6 Ca and 6 Mg, and corners with 12 Mg. Through its 4 P, Mg shares edges with 3 Ca and 3 Mg, and corners with 6 Ca and 6 Mg (Mg–P–Mg 111°).", "The relaxed crystal is itself among the listed phases, one built by analogy with a form of CaMg₂As₂.", "No moments survive from a start with parallel spins.", "The band gap is indirect, from Γ to M. The least direct gap lies at M."]}, "run_times": {"relaxation_and_ground_state": ["The learned potential PET-MAD, first guess at the structure, which DFT may not use (5 atoms): 10 s on 4 vCPUs (AMD EPYC).", "r²SCAN single point, 2 runs (5 atoms): 4 s (450 k-points) and 6 s (108 k-points, spin-polarised) on 4 vCPUs.", "r²SCAN relaxation (5 atoms, 108 k-points, 4 steps): 5 s on 4 vCPUs (Intel Xeon 6975P-C).", "r²SCAN single point with band energies, 2 runs (5 atoms, 144 k-points): 5 s (bands at 8 k-points) and 6 s (bands at 70 k-points) on 4 vCPUs (Intel Xeon 6975P-C).", "Together these used 2.4 vCPU-minutes."]}}